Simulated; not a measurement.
{"material": "amorphous B₂O₃ on monolayer WSe₂", "family": "amorphous insulators on monolayer channels", "design": {"channel": "WSe2", "host": "B", "guest": null, "share": 0.3, "nitrogen": 0}, "what": "one periodic stack of amorphous B₂O₃ and monolayer WSe₂, with two interfaces", "formula": "W12B62H8O97Se24", "method": "A stack is periodic, with one perfect trigonal prismatic sheet of 12 formula units between the two faces of a film of the insulator. The film was melted and quenched alone by the learned potential PET-MAD, with every mass set to 25 u, and four hydrogens on each face, which extra anions balance (two H₂O in an oxide). Restraints kept it within 21 Å, the anions apart, and each hydrogen on an anion near its face. That potential, with D3's dispersion, laid the sheet on the film and set the stack's height. Then r²SCAN+rVV10 relaxed its atoms for up to about eight steps at Γ, and r²SCAN at one other k-point lined up the sheet and the film's middle by the potentials at their atoms. The insulator's edges are medians over 6 cells of the glass alone, which PET-MAD quenched and r²SCAN relaxed. They are from PBE0 with 1/ε∞ of exact exchange, in one snapshot of PET-MAD's zero-point and 300 K vibrations. The sheet is cut from the 2H crystal, as r²SCAN+rVV10 relaxes that. Its edges are the free sheet's in HSE06, each moved as spin–orbit coupling moves r²SCAN's. The code is our DFT code, but for the crystal, the spin–orbit shifts and the glass's ε∞, which are VASP's.", "check_against_measurements": {"summary": "This method failed its check, against 20 barriers for holes by photoemission on MoS₂ and WS₂ of one or more layers. A change of insulator was 1.31 eV off (root mean square), where 0.5 was allowed and predicting no change gives 1.28. The values were 1.0 eV off, and the worst, one each of TiO₂ and ZnO, 2.5 eV. Three changes of channel on silica were 0.95 eV off, against 0.57. Six conduction edges by internal photoemission were from 0.4 eV too low to 1.4 eV too high. These figures are from before hydrogen was tethered to the anions in the melt. The channel's gap, which the barrier for electrons subtracts, is unchecked, as are the density, the permittivity and the bonds.", "properties": {}}, "caveats": ["The barriers rest on the dipoles of the film's faces, which the potential and the assumed amount of hydrogen set, and the standard errors leave that out. The potential feels no long-range field, and nothing keeps a film unpolarised. So a stack's barriers are for the film's middle, between faces whose own can differ by 2 eV. An insulator that is grown on a sheet may meet it quite differently, and its screening of the sheet's gap isn't included.", "A stack has a gap if r²SCAN gives it over 0.3 eV at its one k-point. The others are averaged in, and the mean is unsound if they are the majority.", "By our own rule, a cell is partly crystallised if its cations' strongest Bragg peak is over half a perfect crystal's. Glassy ones have 0.15 to 0.4 of it, and some lie between.", "The hybrid's gaps of these glasses can miss those of real films by about 2 eV either way. Silica's is 9.9 eV against a measured 8.9 (Afanas'ev and Stesmans, 2000).", "The quick quench leaves defects in some films, such as molecules of water, or silicon with under four anions."], "this_stack": {"electron_barrier_ev": 2.806, "hole_barrier_ev": 5.814, "r2scan_gap_at_one_k_point_ev": 2.301}, "mean_of_all_stacks": {"electron_barrier_ev": 2.712, "hole_barrier_ev": 5.909, "percent_with_a_gap": 100.0}, "partly_crystallised": false, "strongest_bragg_peak_of_the_cations": 0.105, "closest_pair_across_without_hydrogen": {"atoms": "Se–O", "angstrom": 3.2}, "hydrogens_on_no_anion": 0, "quench_ps": 15.3, "structure_from_learned_potential": {"lattice_angstrom": [[11.424, 0.0, 0.0], [-5.712, 9.894, 0.0], [0.0, 0.0, 28.308]], "sites_fractional": [["W", 0.1685, 0.667, 0.0633], ["Se", 0.8346, 0.3337, 0.005], ["Se", 0.8346, 0.3328, 0.1225], ["W", 0.3352, 0.9996, 0.0627], ["Se", 0.001, 0.6658, 0.0046], ["Se", 0.0024, 0.6679, 0.122], ["W", 0.1679, 0.1666, 0.0628], ["Se", 0.8344, 0.8329, 0.0043], ["Se", 0.8354, 0.8342, 0.1219], ["W", 0.3355, 0.4999, 0.0636], ["Se", 0.0011, 0.1669, 0.0044], ["Se", 0.0016, 0.166, 0.1221], ["W", 0.501, 0.8328, 0.0629], ["Se", 0.1686, 0.4999, 0.0052], ["Se", 0.1684, 0.4999, 0.1222], ["W", 0.5007, 0.3322, 0.0637], ["Se", 0.1682, 0.0, 0.004], ["Se", 0.1693, 0.0008, 0.1207], ["W", 0.668, 0.6674, 0.0636], ["Se", 0.3355, 0.3333, 0.0044], ["Se", 0.3339, 0.3323, 0.122], ["W", 0.8349, 0.9999, 0.063], ["Se", 0.5017, 0.666, 0.0044], ["Se", 0.501, 0.667, 0.1222], ["W", 0.6677, 0.1665, 0.0634], ["Se", 0.3344, 0.8326, 0.004], ["Se", 0.3351, 0.8334, 0.1217], ["W", 0.8348, 0.4999, 0.0639], ["Se", 0.5022, 0.1668, 0.0046], ["Se", 0.5003, 0.1652, 0.1222], ["W", 0.0016, 0.8338, 0.0629], ["Se", 0.6677, 0.4996, 0.0058], ["Se", 0.6674, 0.5001, 0.1224], ["W", 0.0011, 0.3328, 0.0635], ["Se", 0.6684, 0.0006, 0.0042], ["Se", 0.6676, 0.9992, 0.1214], ["O", 0.403, 0.8949, 0.6596], ["B", 0.4493, 0.2626, 0.3549], ["B", 0.7624, 0.8901, 0.7853], ["O", 0.8257, 0.0029, 0.5341], ["O", 0.6573, 0.7011, 0.5491], ["B", 0.713, 0.0146, 0.7237], ["B", 0.2565, 0.6746, 0.5575], ["O", 0.3465, 0.1367, 0.8977], ["B", 0.6618, 0.7474, 0.3413], ["B", 0.3816, 0.4167, 0.3903], ["O", 0.6197, 0.0743, 0.4191], ["B", 0.1229, 0.8855, 0.2318], ["O", 0.1947, 0.0497, 0.834], ["O", 0.504, 0.7948, 0.2491], ["O", 0.206, 0.3191, 0.5972], ["B", 0.6954, 0.4106, 0.8845], ["O", 0.125, 0.202, 0.4322], ["O", 0.5564, 0.6881, 0.3105], ["O", 0.7503, 0.9288, 0.6122], ["O", 0.0688, 0.7568, 0.2498], ["B", 0.1212, 0.0722, 0.6527], ["B", 0.5664, 0.7257, 0.2637], ["O", 0.8951, 0.1312, 0.3121], ["O", 0.1972, 0.4032, 0.7594], ["O", 0.4763, 0.9825, 0.2309], ["O", 0.5235, 0.1145, 0.865], ["O", 0.7271, 0.3224, 0.556], ["O", 0.8433, 0.0934, 0.7073], ["B", 0.9711, 0.4992, 0.7506], ["B", 0.5858, 0.6476, 0.5082], ["O", 0.1948, 0.8234, 0.622], ["B", 0.9053, 0.0334, 0.6853], ["B", 0.2932, 0.2876, 0.6192], ["O", 0.9696, 0.9128, 0.5179], ["B", 0.0278, 0.8011, 0.3837], ["B", 0.1827, 0.3372, 0.3442], ["B", 0.6994, 0.62, 0.2443], ["O", 0.7449, 0.4809, 0.7924], ["O", 0.0889, 0.5237, 0.7317], ["O", 0.7152, 0.5922, 0.7276], ["O", 0.4265, 0.3842, 0.6181], ["O", 0.3528, 0.991, 0.2983], ["O", 0.251, 0.1685, 0.6421], ["O", 0.9545, 0.4694, 0.4156], ["O", 0.0423, 0.6915, 0.3894], ["B", 0.1824, 0.9601, 0.4459], ["B", 0.1403, 0.8629, 0.6566], ["O", 0.8193, 0.3383, 0.4799], ["B", 0.1178, 0.3209, 0.7945], ["B", 0.0128, 0.1305, 0.3118], ["O", 0.2642, 0.7643, 0.5242], ["O", 0.96, 0.4668, 0.5439], ["O", 0.633, 0.0034, 0.5655], ["O", 0.259, 0.9541, 0.2226], ["O", 0.1235, 0.3737, 0.8388], ["O", 0.5417, 0.1189, 0.5244], ["O", 0.9422, 0.1587, 0.8641], ["O", 0.3275, 0.7283, 0.5986], ["O", 0.1364, 0.8159, 0.7021], ["B", 0.4477, 0.0541, 0.3325], ["O", 0.131, 0.6406, 0.4591], ["O", 0.9172, 0.5327, 0.2655], ["O", 0.5034, 0.2685, 0.5701], ["O", 0.0157, 0.0142, 0.3193], ["B", 0.2446, 0.026, 0.8753], ["O", 0.0899, 0.3337, 0.3762], ["O", 0.633, 0.7249, 0.4691], ["O", 0.9839, 0.2933, 0.4508], ["O", 0.7599, 0.544, 0.8959], ["B", 0.0691, 0.2808, 0.4207], ["B", 0.526, 0.3865, 0.5911], ["O", 0.6876, 0.9401, 0.7641], ["B", 0.9177, 0.7901, 0.5022], ["B", 0.5082, 0.8935, 0.681], ["O", 0.3064, 0.3071, 0.4879], ["O", 0.1372, 0.2489, 0.3071], ["O", 0.2332, 0.087, 0.464], ["B", 0.8539, 0.2221, 0.3212], ["B", 0.938, 0.6563, 0.2536], ["B", 0.2198, 0.1974, 0.4608], ["O", 0.0316, 0.1117, 0.6673], ["B", 0.4531, 0.668, 0.7138], ["O", 0.7664, 0.3661, 0.8571], ["O", 0.338, 0.4377, 0.2306], ["O", 0.5899, 0.8572, 0.4143], ["O", 0.1936, 0.9011, 0.8944], ["B", 0.5916, 0.2366, 0.5498], ["O", 0.7773, 0.2018, 0.3608], ["B", 0.0611, 0.4386, 0.5501], ["B", 0.3623, 0.9708, 0.2511], ["B", 0.6726, 0.6369, 0.5878], ["B", 0.1567, 0.9715, 0.7953], ["B", 0.389, 0.4382, 0.4757], ["B", 0.2019, 0.5121, 0.7378], ["B", 0.3095, 0.8135, 0.6271], ["B", 0.2047, 0.7608, 0.4821], ["O", 0.5211, 0.7802, 0.6859], ["O", 0.3163, 0.6121, 0.7177], ["O", 0.567, 0.3249, 0.9003], ["B", 0.9473, 0.104, 0.8214], ["B", 0.5584, 0.9289, 0.2392], ["O", 0.0127, 0.3497, 0.9119], ["O", 0.9237, 0.4303, 0.7934], ["B", 0.5788, 0.0236, 0.5251], ["O", 0.2285, 0.8822, 0.4651], ["O", 0.8375, 0.6855, 0.2422], ["B", 0.6081, 0.3961, 0.2902], ["O", 0.6089, 0.0123, 0.6994], ["B", 0.7336, 0.9738, 0.5697], ["O", 0.4858, 0.3239, 0.3112], ["O", 0.7313, 0.7111, 0.6276], ["O", 0.5588, 0.938, 0.4879], ["B", 0.0975, 0.2482, 0.5693], ["O", 0.9426, 0.7938, 0.3482], ["B", 0.1334, 0.8768, 0.7415], ["B", 0.0416, 0.6039, 0.4222], ["O", 0.7814, 0.8525, 0.3247], ["O", 0.7301, 0.7595, 0.779], ["O", 0.0486, 0.9437, 0.2197], ["O", 0.6197, 0.4874, 0.2563], ["O", 0.1473, 0.0054, 0.7488], ["O", 0.4719, 0.523, 0.5098], ["O", 0.0607, 0.1172, 0.5563], ["O", 0.0892, 0.9176, 0.4099], ["O", 0.0343, 0.1851, 0.7869], ["O", 0.0827, 0.9394, 0.6474], ["B", 0.481, 0.192, 0.8872], ["O", 0.4321, 0.1385, 0.3634], ["O", 0.8886, 0.3278, 0.2912], ["O", 0.0251, 0.3042, 0.5529], ["O", 0.8684, 0.9683, 0.8144], ["O", 0.4316, 0.3296, 0.3918], ["O", 0.3873, 0.4846, 0.4306], ["O", 0.8367, 0.8926, 0.6811], ["B", 0.8136, 0.4267, 0.8141], ["B", 0.0268, 0.295, 0.8712], ["B", 0.619, 0.757, 0.4243], ["O", 0.5565, 0.0368, 0.3371], ["O", 0.6428, 0.5061, 0.5852], ["O", 0.6396, 0.6948, 0.2328], ["O", 0.6471, 0.7, 0.3866], ["B", 0.9207, 0.3689, 0.4482], ["O", 0.6951, 0.0068, 0.2346], ["O", 0.3174, 0.423, 0.3503], ["O", 0.8861, 0.6786, 0.4861], ["B", 0.9134, 0.889, 0.3321], ["O", 0.7083, 0.3701, 0.3024], ["B", 0.6552, 0.659, 0.7468], ["B", 0.8373, 0.4128, 0.287], ["O", 0.5239, 0.6173, 0.7359], ["O", 0.1318, 0.8384, 0.7892], ["B", 0.7706, 0.841, 0.6391], ["B", 0.7858, 0.5413, 0.7484], ["B", 0.5878, 0.9563, 0.4414], ["O", 0.1924, 0.5378, 0.5522], ["B", 0.6517, 0.1027, 0.3726], ["B", 0.9491, 0.0137, 0.5367], ["O", 0.8955, 0.5445, 0.7274], ["B", 0.8343, 0.3741, 0.5265], ["H", 0.2671, 0.3735, 0.2509], ["H", 0.4175, 0.4377, 0.2419], ["H", 0.9533, 0.8834, 0.2251], ["H", 0.7248, 0.1001, 0.228], ["H", 0.704, 0.5688, 0.9138], ["H", 0.6192, 0.1632, 0.8582], ["H", 0.0733, 0.4457, 0.913], ["H", 0.1282, 0.8309, 0.8742]]}, "structure_after_r2scan": {"lattice_angstrom": [[11.424, 0.0, 0.0], [-5.712, 9.894, 0.0], [0.0, 0.0, 28.308]], "sites_fractional": [["W", 0.1813, 0.7235, 0.0667], ["Se", 0.8471, 0.3894, 0.0086], ["Se", 0.8477, 0.3902, 0.1266], ["W", 0.3475, 0.0563, 0.0671], ["Se", 0.0138, 0.7237, 0.0083], ["Se", 0.015, 0.7235, 0.1258], ["W", 0.1812, 0.2233, 0.0675], ["Se", 0.8478, 0.8902, 0.0082], ["Se", 0.8469, 0.8894, 0.1266], ["W", 0.3481, 0.5567, 0.067], ["Se", 0.0146, 0.2224, 0.0086], ["Se", 0.0145, 0.2232, 0.1267], ["W", 0.5138, 0.8896, 0.0667], ["Se", 0.1803, 0.5559, 0.0081], ["Se", 0.1812, 0.5568, 0.1259], ["W", 0.5136, 0.389, 0.0675], ["Se", 0.181, 0.0572, 0.0084], ["Se", 0.1818, 0.057, 0.1263], ["W", 0.6811, 0.7237, 0.0672], ["Se", 0.3478, 0.3895, 0.0083], ["Se", 0.3474, 0.3902, 0.1263], ["W", 0.8481, 0.0564, 0.0675], ["Se", 0.5145, 0.7232, 0.0079], ["Se", 0.5142, 0.7237, 0.126], ["W", 0.6806, 0.224, 0.0675], ["Se", 0.3476, 0.8904, 0.0075], ["Se", 0.3477, 0.8893, 0.1254], ["W", 0.8478, 0.5564, 0.0673], ["Se", 0.5141, 0.223, 0.0087], ["Se", 0.5131, 0.2223, 0.1268], ["W", 0.0141, 0.8906, 0.0674], ["Se", 0.6806, 0.5558, 0.0086], ["Se", 0.681, 0.5566, 0.126], ["W", 0.0137, 0.3891, 0.0673], ["Se", 0.6815, 0.0577, 0.0083], ["Se", 0.6803, 0.0568, 0.1257], ["O", 0.4035, 0.8963, 0.6584], ["B", 0.4509, 0.2506, 0.3544], ["B", 0.764, 0.9042, 0.7853], ["O", 0.8411, 0.9932, 0.5318], ["O", 0.6398, 0.6963, 0.5493], ["B", 0.7144, 0.0242, 0.7226], ["B", 0.2577, 0.663, 0.5599], ["O", 0.3612, 0.1103, 0.9011], ["B", 0.653, 0.7221, 0.3435], ["B", 0.3752, 0.397, 0.3906], ["O", 0.6539, 0.0864, 0.4077], ["B", 0.103, 0.8502, 0.2342], ["O", 0.1969, 0.0489, 0.8409], ["O", 0.4663, 0.736, 0.2572], ["O", 0.2198, 0.305, 0.595], ["B", 0.7125, 0.3689, 0.8789], ["O", 0.1233, 0.1735, 0.4319], ["O", 0.5488, 0.6442, 0.3148], ["O", 0.7491, 0.9358, 0.6093], ["O", 0.0491, 0.7186, 0.2502], ["B", 0.1249, 0.073, 0.6574], ["B", 0.5271, 0.6594, 0.2665], ["O", 0.924, 0.1148, 0.2833], ["O", 0.188, 0.4267, 0.7625], ["O", 0.4454, 0.9232, 0.2336], ["O", 0.5019, 0.0931, 0.8443], ["O", 0.735, 0.3362, 0.556], ["O", 0.8447, 0.101, 0.7059], ["B", 0.9662, 0.5005, 0.7373], ["B", 0.5687, 0.6371, 0.5085], ["O", 0.1883, 0.8162, 0.6259], ["B", 0.9065, 0.0403, 0.6846], ["B", 0.3034, 0.2807, 0.6228], ["O", 0.974, 0.8895, 0.52], ["B", 0.01, 0.7727, 0.3893], ["B", 0.1805, 0.3012, 0.3423], ["B", 0.6828, 0.5865, 0.2407], ["O", 0.7522, 0.4834, 0.7872], ["O", 0.0874, 0.534, 0.7184], ["O", 0.715, 0.605, 0.7279], ["O", 0.4363, 0.379, 0.6236], ["O", 0.3487, 0.9803, 0.2987], ["O", 0.2575, 0.1678, 0.6497], ["O", 0.9595, 0.4415, 0.4188], ["O", 0.0226, 0.6612, 0.3944], ["B", 0.1817, 0.9384, 0.4469], ["B", 0.1435, 0.8646, 0.6612], ["O", 0.8317, 0.3144, 0.4852], ["B", 0.1047, 0.3418, 0.7965], ["B", 0.0235, 0.1008, 0.3035], ["O", 0.2662, 0.7513, 0.5258], ["O", 0.9705, 0.4485, 0.5489], ["O", 0.6696, 0.0384, 0.558], ["O", 0.2388, 0.92, 0.2262], ["O", 0.0997, 0.3917, 0.8402], ["O", 0.5551, 0.1351, 0.5204], ["O", 0.9328, 0.1692, 0.8647], ["O", 0.3177, 0.7166, 0.6023], ["O", 0.1518, 0.8285, 0.7071], ["B", 0.4531, 0.0439, 0.3294], ["O", 0.1156, 0.6189, 0.4653], ["O", 0.891, 0.4914, 0.2604], ["O", 0.5088, 0.2751, 0.5686], ["O", 0.0088, 0.986, 0.3235], ["B", 0.2388, 0.0169, 0.8831], ["O", 0.0763, 0.2843, 0.3715], ["O", 0.5996, 0.7191, 0.4709], ["O", 0.9651, 0.2451, 0.4457], ["O", 0.794, 0.4935, 0.8971], ["B", 0.0562, 0.238, 0.4167], ["B", 0.5316, 0.3896, 0.5924], ["O", 0.689, 0.9537, 0.7637], ["B", 0.9041, 0.7707, 0.5006], ["B", 0.5107, 0.8994, 0.6799], ["O", 0.3043, 0.2874, 0.4872], ["O", 0.153, 0.2151, 0.3057], ["O", 0.2387, 0.0671, 0.4638], ["B", 0.8552, 0.1768, 0.298], ["B", 0.9173, 0.619, 0.2507], ["B", 0.2212, 0.1757, 0.4602], ["O", 0.0359, 0.1162, 0.6687], ["B", 0.4537, 0.6746, 0.713], ["O", 0.7628, 0.3309, 0.8405], ["O", 0.3817, 0.4816, 0.256], ["O", 0.5957, 0.8603, 0.4105], ["O", 0.1605, 0.9015, 0.9072], ["B", 0.6006, 0.2487, 0.5479], ["O", 0.7953, 0.1451, 0.3416], ["B", 0.0755, 0.4244, 0.55], ["B", 0.3446, 0.9361, 0.2531], ["B", 0.6665, 0.6397, 0.5877], ["B", 0.1629, 0.9757, 0.8014], ["B", 0.3852, 0.4196, 0.4756], ["B", 0.1972, 0.5235, 0.7327], ["B", 0.3035, 0.8072, 0.6292], ["B", 0.2027, 0.7428, 0.4839], ["O", 0.5271, 0.7885, 0.6859], ["O", 0.3168, 0.618, 0.7132], ["O", 0.5872, 0.2849, 0.897], ["B", 0.9448, 0.1196, 0.8221], ["B", 0.5243, 0.8658, 0.2419], ["O", 0.9808, 0.355, 0.9127], ["O", 0.9149, 0.4136, 0.7757], ["B", 0.6073, 0.0514, 0.5184], ["O", 0.2343, 0.8626, 0.4634], ["O", 0.8219, 0.6554, 0.2406], ["B", 0.5932, 0.3611, 0.2831], ["O", 0.6101, 0.0201, 0.6974], ["B", 0.7507, 0.9851, 0.5654], ["O", 0.4835, 0.3189, 0.3117], ["O", 0.7287, 0.7184, 0.6262], ["O", 0.5887, 0.9681, 0.4811], ["B", 0.1144, 0.2339, 0.566], ["O", 0.9236, 0.7669, 0.3549], ["B", 0.1448, 0.8868, 0.7469], ["B", 0.0315, 0.5776, 0.4265], ["O", 0.7705, 0.8313, 0.3266], ["O", 0.7318, 0.7733, 0.779], ["O", 0.0308, 0.9125, 0.2247], ["O", 0.6111, 0.4497, 0.2482], ["O", 0.1502, 0.0111, 0.755], ["O", 0.4669, 0.5048, 0.5101], ["O", 0.0749, 0.1008, 0.5549], ["O", 0.0762, 0.89, 0.4155], ["O", 0.0321, 0.2047, 0.7883], ["O", 0.0841, 0.9398, 0.6521], ["B", 0.4849, 0.1632, 0.88], ["O", 0.4484, 0.1327, 0.3614], ["O", 0.8578, 0.2746, 0.2698], ["O", 0.0459, 0.2917, 0.5472], ["O", 0.8702, 0.9834, 0.8137], ["O", 0.4238, 0.3088, 0.392], ["O", 0.382, 0.4659, 0.4308], ["O", 0.8352, 0.9006, 0.6787], ["B", 0.8114, 0.4104, 0.8014], ["B", 0.0056, 0.307, 0.8726], ["B", 0.6089, 0.7523, 0.4247], ["O", 0.5592, 0.0216, 0.3298], ["O", 0.6446, 0.5116, 0.586], ["O", 0.6213, 0.6604, 0.2348], ["O", 0.64, 0.688, 0.3909], ["B", 0.9202, 0.3356, 0.4493], ["O", 0.6593, 0.9376, 0.2326], ["O", 0.309, 0.4027, 0.351], ["O", 0.8519, 0.6594, 0.4819], ["B", 0.9003, 0.8636, 0.3356], ["O", 0.6793, 0.3116, 0.2902], ["B", 0.6554, 0.6709, 0.7477], ["B", 0.8083, 0.3613, 0.2733], ["O", 0.5224, 0.6266, 0.7378], ["O", 0.1445, 0.8454, 0.7936], ["B", 0.7691, 0.8492, 0.637], ["B", 0.7874, 0.5504, 0.7444], ["B", 0.6111, 0.9726, 0.4342], ["O", 0.2045, 0.5272, 0.5532], ["B", 0.6693, 0.0844, 0.3595], ["B", 0.9611, 0.9979, 0.5361], ["O", 0.8935, 0.5568, 0.7193], ["B", 0.8451, 0.3645, 0.5298], ["H", 0.2895, 0.4596, 0.2494], ["H", 0.3797, 0.4167, 0.2788], ["H", 0.9344, 0.8513, 0.2273], ["H", 0.686, 0.0249, 0.2192], ["H", 0.754, 0.5154, 0.9233], ["H", 0.5922, 0.143, 0.8317], ["H", 0.0354, 0.4516, 0.9162], ["H", 0.0787, 0.8383, 0.8912]]}, "definitions": "The barrier for holes is the channel's valence edge less the insulator's, and that for electrons is the insulator's conduction edge less the channel's. By our own rule, the glass's valence edge passes over one filled level for every 20 anions, which in oxides usually puts it 0.2 to 0.7 eV under the highest, and with nitrogen can put it further. Its conduction edge passes over up to as many empty levels that are spread over fewer than ten atoms.", "run_times": ["r²SCAN and HSE06 on the channel in our DFT code, 2 runs (3 to 12 atoms): 24 to 45 s each on 16 vCPUs (AMD EPYC, Intel Xeon).", "melt, quench and vibrations of the glass with PET-MAD, 6 runs (130 atoms): 1,594 to 1,760 s each on 4 vCPUs (Intel Xeon).", "r²SCAN relaxation of the glass in our DFT code, 6 runs (130 atoms): 505 to 1,236 s each on 16 vCPUs (AMD EPYC, Intel Xeon).", "levels of the glass in our DFT code, once with HSE06 and twice with dielectric-dependent PBE0, 6 runs (130 atoms): 222 to 370 s each on 16 vCPUs (AMD EPYC, Intel Xeon).", "melt and quench of the film with PET-MAD, 16 runs (167 atoms): 1,559 to 3,298 s each on 4 vCPUs (AMD EPYC, Intel Xeon).", "relaxation of the sheet on the film with PET-MAD and D3, 16 runs (203 atoms): 525 to 1,056 s each on 4 vCPUs (AMD EPYC).", "r²SCAN+rVV10 relaxation of the stack in our DFT code, 16 runs (203 atoms): 72 to 227 s each on 16 vCPUs (AMD EPYC, Intel Xeon)."]}